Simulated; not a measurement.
{"formula": "KGa(SeO3)2", "space_group": "Pnma", "property": "electric field gradients and quadrupole couplings", "method": {"name": "r²SCAN", "program": "dft", "known_error": "In our tests on 74 crystals, 83 quadrupole couplings of various elements lay typically 10% from the measured ones, and within 25% four times in five, though small ones can be far off."}, "notes": ["The gradients are for atoms at rest. Vzz is the tensor's principal value of largest size. A coupling is the size of eQVzz/h, for the isotope's tabulated quadrupole moment Q (Stone, IAEA, INDC(NDS)-0833, 2021). A site's number counts its element's sites in the structure's order.", "The remaining notes are on the crystal's structure and ground state.", "The gap in r²SCAN is typically 20 to 30% too narrow, by our tests."], "values": {"sites": {"K": {"Vzz_1e21_V_per_m2": 1.52, "asymmetry": 0.05, "isotope": "39K", "quadrupole_coupling_size_MHz": 2.22, "highest_NQR_line_MHz": 1.11}, "Ga": {"Vzz_1e21_V_per_m2": -1.4, "asymmetry": 0.37, "Vzz_axis": "towards a neighbouring O", "isotope": "69Ga", "quadrupole_coupling_size_MHz": 5.81, "highest_NQR_line_MHz": 2.97}, "Se1": {"Vzz_1e21_V_per_m2": -34.2, "asymmetry": 0.01}, "Se2": {"Vzz_1e21_V_per_m2": -33.7, "asymmetry": 0.05}, "O1": {"Vzz_1e21_V_per_m2": 14.2, "asymmetry": 0.4, "isotope": "17O", "quadrupole_coupling_size_MHz": 8.78, "highest_NQR_line_MHz": 2.56}, "O2": {"Vzz_1e21_V_per_m2": 14.3, "asymmetry": 0.26, "isotope": "17O", "quadrupole_coupling_size_MHz": 8.82, "highest_NQR_line_MHz": 2.61}, "O3": {"Vzz_1e21_V_per_m2": 13.8, "asymmetry": 0.35, "isotope": "17O", "quadrupole_coupling_size_MHz": 8.57, "highest_NQR_line_MHz": 2.51}, "O4": {"Vzz_1e21_V_per_m2": 14.6, "asymmetry": 0.3, "isotope": "17O", "quadrupole_coupling_size_MHz": 9.01, "highest_NQR_line_MHz": 2.66}}}, "structure": {"cell": {"a": 14.98, "b": 5.343, "c": 7.339}, "sites": [["K", "4c", 0.1111, 0.25, 0.0708], ["Ga", "4c", 0.3722, 0.25, 0.1909], ["Se", "4c", 0.0231, 0.25, 0.6155], ["Se", "4c", 0.2253, 0.25, 0.494], ["O", "4c", 0.3371, 0.25, 0.4488], ["O", "4c", 0.4113, 0.25, 0.93], ["O", "8d", 0.0333, 0.003, 0.7608], ["O", "8d", 0.2208, 0.005, 0.6432]], "relaxed_in": "r²SCAN", "starting_structure": "a measured one from the Crystallography Open Database"}, "ground_state": {"method": "r²SCAN", "program": "dft", "energy_above_hull_meV_per_atom": 0, "magnetic_order": "none"}, "notes_on_the_results": {"notes": ["By Löwdin's projections, Ga's p orbital along the axis of Vzz holds 0.45 electrons, and the two across it 0.44 each on average. These counts move charge from anions to cations, so they compare only between sites with like neighbours, and to about 0.03 electron. In our tests an imbalance of under 0.2 electron followed the gradient poorly."]}, "run_times": {"this_property": ["r²SCAN single point with electric field gradients (40 atoms, 64 k-points): 22 s on 16 vCPUs (AMD EPYC).", "r²SCAN single point (40 atoms, 64 k-points): 30 s on 16 vCPUs (AMD EPYC).", "Together these used 14 vCPU-minutes."]}}